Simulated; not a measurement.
{"material": "Pm-3m TiIr₃(100) on I4/mmm Mn₂Au(001)", "family": "joints between two conductors", "design": {"substrate": "Mn2Au", "film": "TiIr3", "fit": 1}, "method": "One abrupt interface between two stoichiometric slabs in vacuum, at 0 K, with the film strained to the substrate. Indices are on the axes of each space group's standard setting. Each crystal was relaxed beforehand in r²SCAN+rVV10 in VASP. The learned potential PET-MAD ranked its faces and endings, and with D3 chose the arrangement, and but for magnetic metals and some other magnets set the film's thinning and inner displacements and each slab's far face, which DFT holds as they are. r²SCAN+rVV10 in our DFT code (PAW, 480 eV, dipole correction) relaxed up to 6 Å on each side of the interface, and the same atoms of each slab alone, for up to three pairs of endings. The values are those of the pair with the highest work of separation less the cost of its two cuts, which is the potential's less what the bare slabs gain in DFT.", "check_against_measurements": {"summary": "The works were compared with published values for 30 pairs. The 6 pairs of solid elements, whose values rest on estimated surface energies, were 0.27 J/m² off (root mean square), but the 24 of a metal on a carbide, nitride or boride, mostly measured as liquid drops and then raised by 28% (the median by which the solid metals' calculated surface energies exceed their liquids' measured surface tensions), were 1.3 J/m² too high on average, and their differences hardly beat predicting none (1.15 against 1.26 J/m²). The work functions of 41 faces, nearly all of elements, were 0.31 eV off, and 0.11 eV too low on average. Works between other compounds, and the distance, are unchecked. About a fifth of the library was added after this comparison: most of its magnets, ordered alloys and semimetals, every crystal of over 24 atoms, and those with Pr, Nd or a noble gas.", "properties": {"work of separation": {"bar": "missed, with an error in a change of 1.18 J/m², against a bar of 0.45 and 1.44 for predicting no change", "least_change_taken_as_resolved": "1.45 J/m²"}, "contact potential": {"bar": "missed, with an error in a change of 0.41 eV, against a bar of 0.30 and 0.82 for predicting no change", "least_change_taken_as_resolved": "0.45 eV"}}}, "warnings": ["r²SCAN often makes a magnetic metal's moments too large, as it may Mn₂Au's.", "Nothing tests how far the two crystals would react in time, or whether this interface could be grown. Other faces, endings or oxygen contents can give very different values."], "substrate": {"formula": "Mn2Au", "space_group": "I4/mmm", "lattice_lengths_A": [3.306, 3.306, 8.453], "face": "(001)", "cells_in_the_ending": 1, "outer_planes_before_relaxing": "Mn, Mn at 1.4 Å, Au at 2.8 Å", "on_the_relaxed_bare_face": "each element's outermost atom lies at a depth of 0.0 Å for Mn and 2.8 Å for Au", "space_group_note": "The group is that without the spins. The cell was relaxed in a magnetic order of lower symmetry.", "bare_work_function_eV": 3.97}, "film": {"formula": "TiIr3", "space_group": "Pm-3m", "lattice_lengths_A": [3.841, 3.841, 3.841], "face": "(100)", "cells_in_the_ending": 1, "outer_planes_before_relaxing": "Ir₂, TiIr at 1.9 Å", "on_the_relaxed_bare_face": "each element's outermost atom lies at a depth of 0.0 Å for Ir and 2.1 Å for Ti", "note": "The lattice lengths are the unstrained crystal's, and the bare levels the strained film's.", "bare_work_function_eV": 5.1}, "fit": "4 cells of TiIr₃(100) on 5 of Mn₂Au(001), with [001] along [2-10], in 54.7 Å² and 93 atoms; the film is strained by −3.8% and −3.8% in the plane and +3.0% along its normal", "values": {"work_of_separation_J_per_m2": 4.19, "shortest_distance_across_A": 2.4, "contact_potential_eV": 1.14}, "standard_errors": {}, "definitions": {"work_of_separation_J_per_m2": "The energy to part the interface into two relaxed slabs, with the film still strained.", "shortest_distance_across_A": "The shortest distance between an atom of the substrate and one of the film.", "contact_potential_eV": "The film's work function less the substrate's, on the bare faces that join."}, "search": ["the learned potential PET-MAD, with D3's dispersion, relaxed 32 placings of 4 pairs of endings, and has a work of separation of 5.86 J/m² for this one", "Mn₂Au ends, before relaxing and in one cell of its face, in Mn, Mn at 1.4 Å, Au at 2.8 Å", "TiIr₃ ends, before relaxing and in one cell of its face, in Ir₂, TiIr at 1.9 Å", "the potential has no spin, and was given V in place of Mn", "in the search, magnetic Mn₂Au kept its bulk's structure throughout"], "other_endings": ["in the same DFT with TiIr₃ ending in TiIr, Ir₂ at 1.9 Å, which ranks 0.40 J/m² behind: contact potential +1.31 eV and work of separation 3.81 J/m², with a bare work function of 5.27 eV for TiIr₃ and Ir–Mn nearest across (its joined cell's furthest atom, of Ir, moved 0.43 Å)"], "bonding": "shortest distance across 2.40 Å (Ir–Mn, the film's atom first); contacts within 1.17 times their covalent radii and 0.7 Å of both atoms' shortest: Ir–Mn 32.9 per nm² at 2.40–3.23 Å", "magnetism": ["bulk Mn₂Au is antiferromagnetic, with 4.0 µB on Mn, which came lowest from 8 collinear starts in VASP's r²SCAN before it was relaxed, by 216 meV for each magnetic atom; longer and non-collinear orders weren't tried, and the real crystal's may differ", "in our DFT code's spheres, which differ from VASP's, its magnetic atoms nearest the interface have 3.4 to 4.1 µB on Mn, against 4.0 to 4.2 µB on Mn at the bare face; inside the slab they have 4.0 µB on Mn", "Mn₂Au's cells are counted as magnetic ones, and its slab's moments needn't cancel", "with spins started as in the bulk, the joined cell has −2.0 µB, and its parts 1.2"], "moments_of_the_structures_atoms_bohr_magnetons": [-0.08, -4.04, 3.99, 0.0, -3.95, 3.93, 0.02, -3.61, 3.74, -0.08, -4.04, 3.99, -0.0, -3.95, 3.9, 0.02, -3.95, 3.53, -0.07, -4.04, 3.99, -0.0, -3.95, 3.96, 0.01, -3.86, 3.37, -0.07, -4.04, 3.99, -0.0, -3.95, 3.96, 0.03, -4.1, 3.49, -0.08, -4.04, 3.99, -0.0, -3.95, 3.99, 0.01, -3.76, 3.63, -0.0, 0.08, 0.0, 0.0, -0.0, 0.01, -0.01, 0.0, -0.03, -0.03, 0.09, 0.11, -0.0, -0.1, 0.0, 0.0, -0.0, -0.0, -0.01, -0.01, -0.03, -0.04, 0.08, 0.03, -0.0, -0.09, 0.0, 0.0, -0.0, 0.0, -0.01, -0.01, -0.03, -0.04, 0.07, 0.09, -0.0, 0.08, 0.01, 0.0, -0.01, 0.01, -0.0, -0.01, 0.01, -0.06, 0.01, 0.02], "structure": {"cell_A": [[3.306, 6.612, 0.0], [-6.612, 3.306, 0.0], [0.0, 0.0, 38.4]], "symbols": "Au Mn Mn Au Mn Mn Au Mn Mn Au Mn Mn Au Mn Mn Au Mn Mn Au Mn Mn Au Mn Mn Au Mn Mn Au Mn Mn Au Mn Mn Au Mn Mn Au Mn Mn Au Mn Mn Au Mn Mn Ti Ir Ir Ir Ti Ir Ir Ir Ti Ir Ir Ir Ti Ir Ir Ir Ti Ir Ir Ir Ti Ir Ir Ir Ti Ir Ir Ir Ti Ir Ir Ir Ti Ir Ir Ir Ti Ir Ir Ir Ti Ir Ir Ir Ti Ir Ir Ir", "substrate_atoms": 45, "positions_from_the_learned_potential_A": [[-1.65, 4.96, 7.61], [-3.31, 3.31, 9.04], [-1.65, 4.96, 10.42], [-3.31, 3.31, 11.84], [-1.65, 4.96, 13.27], [-0.0, 6.61, 14.64], [-1.65, 4.96, 16.07], [-3.31, 3.31, 17.49], [-1.65, 4.96, 18.87], [-1.65, 8.27, 7.61], [-3.31, 6.61, 9.04], [-1.65, 8.27, 10.42], [-3.31, 6.61, 11.84], [-1.65, 8.27, 13.27], [-3.31, 3.31, 14.64], [-1.65, 8.27, 16.07], [-3.31, 6.61, 17.49], [-1.65, 8.27, 18.87], [-4.96, 4.96, 7.61], [-6.61, 3.31, 9.04], [-4.96, 4.96, 10.42], [-6.61, 3.31, 11.84], [-4.96, 4.96, 13.27], [-3.31, 6.61, 14.64], [-4.96, 4.96, 16.07], [-6.61, 3.31, 17.49], [-4.96, 4.96, 18.87], [1.65, 4.96, 7.61], [0.0, 3.31, 9.04], [1.65, 4.96, 10.42], [0.0, 3.31, 11.84], [1.65, 4.96, 13.27], [3.31, 6.61, 14.64], [1.65, 4.96, 16.07], [0.0, 3.31, 17.49], [1.65, 4.96, 18.87], [-1.65, 1.65, 7.61], [0.0, 6.61, 9.04], [-1.65, 1.65, 10.42], [0.0, 6.61, 11.84], [-1.65, 1.65, 13.27], [-0.0, 3.31, 14.64], [-1.65, 1.65, 16.07], [0.0, 6.61, 17.49], [-1.65, 1.65, 18.87], [-1.55, 6.98, 30.67], [-2.37, 1.19, 30.79], [-4.03, 2.02, 28.81], [0.1, 6.15, 28.81], [-1.55, 6.98, 26.79], [-2.38, 1.19, 26.85], [-0.72, 8.62, 24.85], [0.1, 6.14, 24.86], [-1.51, 6.98, 22.88], [0.93, 7.77, 22.84], [-4.02, 2.13, 20.98], [0.11, 6.4, 20.11], [-3.2, 3.67, 30.67], [-0.72, 4.5, 30.79], [-2.38, 5.32, 28.81], [-1.55, 2.84, 28.81], [-3.21, 3.67, 26.79], [-0.73, 4.5, 26.85], [-2.39, 5.34, 24.86], [-1.54, 2.85, 24.86], [-3.18, 3.68, 23.0], [-0.69, 4.48, 22.92], [-2.28, 5.25, 21.07], [-1.48, 2.69, 20.95], [1.75, 5.32, 30.67], [-5.68, 2.84, 30.79], [-0.72, 0.36, 28.81], [-3.2, 7.8, 28.81], [1.75, 5.32, 26.79], [-5.69, 2.84, 26.85], [2.57, 6.97, 24.85], [-3.2, 7.82, 24.88], [1.72, 5.37, 22.77], [-2.44, 9.41, 22.82], [-0.25, 0.2, 20.1], [-3.23, 7.6, 20.71], [0.1, 2.02, 30.67], [-4.03, 6.15, 30.79], [0.93, 3.67, 28.81], [-4.86, 4.5, 28.81], [0.1, 2.02, 26.79], [-4.03, 6.15, 26.85], [0.95, 3.67, 24.88], [-4.87, 4.49, 24.85], [0.09, 1.99, 22.96], [-4.05, 6.25, 22.91], [0.81, 3.82, 20.82], [-4.78, 4.59, 21.13]], "relaxed_positions_A": [[-1.65, 4.96, 7.61], [-3.31, 3.31, 9.04], [-1.65, 4.96, 10.42], [-3.31, 3.31, 11.84], [-1.65, 4.96, 13.27], [0.04, 6.63, 14.64], [-1.58, 4.96, 16.07], [-3.21, 3.27, 17.32], [-1.39, 4.98, 18.83], [-1.65, 8.27, 7.61], [-3.31, 6.61, 9.04], [-1.65, 8.27, 10.42], [-3.31, 6.61, 11.84], [-1.65, 8.27, 13.27], [-3.27, 3.31, 14.62], [-1.66, 8.29, 16.0], [-3.25, 6.69, 17.6], [-1.54, 8.27, 18.69], [-4.96, 4.96, 7.61], [-6.61, 3.31, 9.04], [-4.96, 4.96, 10.42], [-6.61, 3.31, 11.84], [-4.96, 4.96, 13.27], [-3.27, 6.61, 14.64], [-4.89, 5.01, 16.04], [-6.49, 3.44, 17.53], [-4.42, 4.72, 18.75], [1.65, 4.96, 7.61], [0.0, 3.31, 9.04], [1.65, 4.96, 10.42], [0.0, 3.31, 11.84], [1.65, 4.96, 13.27], [3.33, 6.63, 14.63], [1.69, 4.96, 16.09], [0.25, 3.18, 17.87], [1.76, 5.41, 18.78], [-1.65, 1.65, 7.61], [0.0, 6.61, 9.04], [-1.65, 1.65, 10.42], [0.0, 6.61, 11.84], [-1.65, 1.65, 13.27], [0.04, 3.33, 14.66], [-1.54, 1.68, 16.05], [0.0, 6.65, 17.4], [-1.96, 1.71, 18.8], [-1.78, 7.52, 30.61], [-2.6, 1.73, 30.73], [-4.26, 2.56, 28.75], [-0.12, 6.7, 28.75], [-1.78, 7.52, 26.73], [-2.61, 1.74, 26.79], [-0.95, 9.17, 24.79], [-0.13, 6.7, 24.79], [-1.76, 7.52, 22.86], [0.69, 8.33, 22.72], [-4.07, 2.99, 20.68], [-0.49, 6.89, 20.58], [-3.43, 4.22, 30.61], [-0.95, 5.04, 30.73], [-2.6, 5.87, 28.75], [-1.78, 3.39, 28.75], [-3.43, 4.22, 26.73], [-0.95, 5.04, 26.79], [-2.6, 5.87, 24.79], [-1.78, 3.39, 24.78], [-3.42, 4.21, 22.9], [-0.97, 5.08, 22.74], [-2.87, 5.52, 20.73], [-1.41, 3.19, 20.78], [1.53, 5.87, 30.61], [-5.91, 3.39, 30.73], [-0.95, 0.91, 28.75], [-3.43, 8.35, 28.75], [1.53, 5.87, 26.73], [-5.91, 3.39, 26.79], [2.36, 7.52, 24.79], [-3.43, 8.35, 24.78], [1.52, 5.86, 22.94], [-2.59, 9.99, 22.74], [-1.12, 0.46, 20.78], [-3.06, 8.15, 20.71], [-0.12, 2.56, 30.61], [-4.25, 6.69, 30.73], [0.7, 4.21, 28.75], [-5.08, 5.04, 28.75], [-0.13, 2.56, 26.73], [-4.26, 6.7, 26.79], [0.7, 4.22, 24.8], [-5.08, 5.04, 24.79], [-0.15, 2.57, 22.97], [-4.28, 6.7, 22.76], [0.84, 4.53, 20.82], [-5.57, 5.25, 20.81]], "largest_force_eV_per_A": 0.078}, "run_times": ["structure search with the learned potential PET-MAD and D3 (93 atoms): 147 s on 16 vCPUs (AMD EPYC).", "r²SCAN+rVV10 relaxation of a slab in our DFT code, 7 runs (45 to 93 atoms): 45 to 2,464 s each on 16 vCPUs (AMD EPYC, Intel Xeon).", "r²SCAN+rVV10 single point of a slab in our DFT code, 2 runs (93 atoms): 310 to 488 s each on 60 vCPUs (Intel Xeon).", "r²SCAN+rVV10 single point of a slab in our DFT code, 3 runs (45 to 48 atoms): 26 to 52 s each on 16 vCPUs (AMD EPYC, Intel Xeon)."]}